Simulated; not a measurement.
{"formula": "EuGa2O(BO3)2", "space_group": "C2", "property": "relaxed structure and formation energy", "method": {"name": "r²SCAN", "program": "dft", "known_error": "On oxides and halides in our tests, it missed measured formation enthalpies by 0.07 eV per atom and volumes by 1% on average. Its competing phases and elements may have used any of our builds. Put on one zero, their energies agreed within 0.13 meV per atom in nine of ten, but about one magnetic run in fifty ended in another state."}, "notes": ["A learned potential took the relaxation's first steps, and DFT finished it. No distortion of lower symmetry was looked for, except any that an order of spins or orbitals brings, so the crystal may be unstable against one.", "The hull is built from a list of measured and predicted phases of these elements, in the same method. Most of those were relaxed by a learned potential and then loosely by DFT, which in a few left the potential's cell as it was.", "A label such as O1 counts that element's sites, in the structure's order.", "r²SCAN can make the volume of a compound of divalent Eu 5% too small.", "r²SCAN can choose the wrong magnetic order in a metal."], "caution": "Some of these results are doubtful; see the notes after them.", "structure": {"cell": {"a": 8.515, "b": 4.901, "c": 8.649, "beta": 109.46}, "sites": [["Eu", "2a", 0, 0, 0], ["Ga", "4c", 0.0519, 0.4826, 0.7064], ["B", "4c", 0.2427, 0.9968, 0.7967], ["O", "2b", 0, 0.3859, 0.5], ["O", "4c", 0.1054, 0.836, 0.7765], ["O", "4c", 0.1081, 0.388, 0.1991], ["O", "4c", 0.2308, 0.2689, 0.8343]], "relaxed_in": "r²SCAN", "before_relaxation": {"source": "a calculated one, made by putting other elements into a structure from the Materials Project or the Crystallography Open Database and relaxing it with the learned potential PET-OMat", "space_group": "R32", "cell": {"a": 4.977, "c": 25.183}, "sites": [["Eu", "3a", 0, 0, 0], ["Ga", "6c", 0, 0, 0.4302], ["B", "6c", 0, 0, 0.266], ["O", "3b", 0, 0, 0.5], ["O", "18f", 0.032, 0.7392, 0.2686]]}}, "values": {"formation_energy_eV_per_atom": -2.504, "energy_above_hull_meV_per_atom": 61, "cohesive_energy_eV_per_atom": 5.85, "band_gap_eV": 0.0, "states_at_fermi_level_per_eV_per_atom": 0.1, "unenhanced_sommerfeld_coefficient_mJ_per_K2_per_mol_of_atoms": 0.25, "density_g_per_cm3": 4.15, "volume_Å3_per_atom": 14.18, "magnetic_order": "ferromagnetic", "kind_of_order_is_decided_in_this_method": false, "net_moment_μB_per_formula_unit": 7.0, "dimensions_of_bonding": 3, "is_polar": true, "nearest_neighbours_Å": {"B–O": 1.37, "Ga–O": 1.76, "Eu–O": 2.52}, "neighbours": {"Eu": "8 O (4 at 2.52, 2 at 2.53 and 2 at 3.09 Å) [2 more O at 3.43 Å]", "Ga": "4 O at 1.76 to 1.88 Å [GaO₄ tetrahedron, angles 100 to 123°]", "B": "3 O (2 at 1.37 and 1 at 1.38 Å)", "O1": "2 Ga at 1.76 Å (149° apart)", "O2 and O3": "1 B at 1.37 Å, 1 Ga at 1.84 to 1.87 Å (B–O–Ga 134°) and 1 Eu at 2.52 Å", "O4": "1 B at 1.38 Å, 1 Ga at 1.88 Å (B–O–Ga 121°) and 2 Eu at 2.53 and 3.09 Å"}, "shortest_distances_of_other_pairs_Å": {"Eu–B": 3.13, "Ga–Ga": 3.38, "Eu–Ga": 3.6}, "lowest_mixture_of_other_formulas": [{"formula": "Eu3B8O16", "space_group": "P-1", "share_of_atoms": 0.5, "formation_energy_eV_per_atom": -2.88, "structure_is_by_analogy": true}, {"formula": "Ga2O3", "space_group": "C2/m", "share_of_atoms": 0.289, "formation_energy_eV_per_atom": -2.087, "structure_is_from": "the Materials Project"}, {"formula": "Eu12O3(BO3)8", "space_group": "P-62m", "share_of_atoms": 0.109, "formation_energy_eV_per_atom": -3.142, "structure_is_by_analogy": true}, {"formula": "GaO", "space_group": "Pbca", "share_of_atoms": 0.102, "formation_energy_eV_per_atom": -1.769, "structure_is_from": "our own calculations"}], "energy_above_that_mixture_meV_per_atom": 61}, "notes_on_the_results": {"notes": ["The states at the Fermi level are averaged over about 0.1 eV. Its bands overlap so little that this average may be what gives it most of them, so they and the Sommerfeld coefficient are only rough.", "The crystal's relaxation moved far from the starting structure.", "The crystal's relaxation began in space group R32 with 12 atoms in the primitive cell, and didn't keep that symmetry.", "Through its 8 O, Eu shares edges with 2 Ga and 2 B, and corners with 4 Eu, 4 Ga and 4 B. Through its 4 O, Ga shares an edge with 1 Eu, and corners with 2 Eu, 1 Ga (Ga–O–Ga 149°) and 3 B. Through its 3 O, B shares an edge with 1 Eu, and corners with 2 Eu and 3 Ga.", "The formation energy is relative to distorted bcc Eu (antiferromagnetic in r²SCAN), α-Ga, α-rhombohedral B and O₂ molecules.", "Another structure of this formula, one built by analogy with a form of SrGa₂B₂O₇, in space group Cmcm, lies 37 meV per atom below the crystal. That structure has a formation energy of −2.542 eV per atom and 11.6 Å³ per atom, and is listed with 24 atoms in its primitive cell. On its own mesh of k-points, that structure's gap is zero in r²SCAN (a full calculation may find another magnetic order, and a gap that differs by about 1 eV).", "Going by its formulas, the lowest mixture of competing phases holds more trivalent Eu than the crystal does. r²SCAN binds that ion too weakly, and so puts the crystal too low against that mixture.", "The magnetic order is undecided, since the lowest states are too close to rank with confidence.", "The starting structure's symmetry leaves electrons in a partly filled degenerate level, so strains that split it were tried too, and led to this state.", "Any gap is under 0.05 eV, as the valence and conduction bands touch or nearly do. r²SCAN puts europium's filled 4f states too high, which often closes a gap, and then makes its magnetic order unreliable. In that functional the crystal's electrons nearly fill whole bands, so the real one may well be a semiconductor."]}, "run_times": {"relaxation_and_ground_state": ["r²SCAN single point, 6 runs (12 atoms, spin-polarised): from 12 s to 29 s (both of those: 108 k-points, light settings) on 4 vCPUs (Intel Xeon), summing to 2.1 min.", "r²SCAN single point, 13 runs (spin-polarised): from 8 s (12 atoms, 196 k-points, light settings) to 61 s (24 atoms, 300 k-points) on 16 vCPUs, summing to 4.2 min.", "r²SCAN relaxation, 2 runs (12 atoms, spin-polarised): 13 s (256 k-points, 6 steps) and 1.9 min (240 k-points, 12 steps) on 16 vCPUs (Intel Xeon).", "r²SCAN single point with band energies, 3 runs (12 atoms, 500 k-points, spin-polarised): from 31 s (bands at 346 k-points) to 60 s (bands at 8 k-points) on 16 vCPUs, summing to 2.0 min.", "Together these used 2.4 vCPU-hours."]}}